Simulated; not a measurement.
{"formula": "ScAlCl6", "space_group": "C2", "property": "orbital make-up of the electronic states", "method": {"name": "r²SCAN+rVV10, with Löwdin's projections of the states", "program": "our DFT code", "known_error": "In our tests on 61 crystals, our DFT code and VASP agreed within 0.05 eV on a centre and 1 point on a share nine times in ten, but another choice of orbitals often changes a share by 10 to 60% of itself, and typically moves a centre by 0.1 eV, or by 0.3 for an early metal's d and 0.7 for a metal's p."}, "notes": ["Our DFT code projects the states on free atoms' orbitals, made orthogonal by Löwdin's method, and our own script averages over energy, so counts and shares are approximate.", "A shell's centre is the mean energy of the middle 80% of its filled states, over all its element's atoms, and its marks are the means around their 10% and 90% points. Its count includes its share of the bonds, so a formally empty shell has one too.", "Energies are from the valence-band top, and states are counted down to −17 eV. A shell may have gaps between its marks, so its centre is a mean and needn't be a level. Weight in a distant band can pull a mark far out, and the centre too.", "The shares of the highest filled and the lowest empty state are means over any states that are degenerate with them. Those within 0.3 eV can differ, since a flatter band nearby can outweigh that state.", "The rest of the states lies in shells that aren't named, such as most elements' outer s, or in no orbital, as between the atoms. Most metals' empty p shells aren't projected on, so their neighbours' counts and shares take in part of that weight.", "The d shell of Sc is wide enough to take in part of the neighbours' states, so its weight in the filled states can be too high.", "The remaining notes are on the crystal's structure and ground state.", "The gap of a halide in r²SCAN+rVV10 is typically 25 to 35% too narrow, by our tests."], "values": {"filled_shells": {"Sc 3d": {"electrons_per_atom": 1.5, "centre_eV": null, "lower_mark_eV": null, "upper_mark_eV": -0.7}, "Al 3p": {"electrons_per_atom": 1.5, "centre_eV": null, "lower_mark_eV": null, "upper_mark_eV": -2.6}, "Cl 3p": {"electrons_per_atom": 5.4, "centre_eV": -1.57, "lower_mark_eV": -3.4, "upper_mark_eV": -0.3}}, "shares_within_0.3_eV_of_the_valence_band_top_percent": {"Cl 3p": 98, "Sc 3d": 1, "the rest": 1}, "shares_within_0.3_eV_of_the_conduction_band_bottom_percent": {"Sc 3d": 85, "Cl 3p": 8, "the rest": 7}, "shares_of_the_highest_filled_state_percent": {"Cl 3p": 98, "Sc 3d": 1}, "shares_of_the_lowest_empty_state_percent": {"Sc 3d": 82, "Cl 3p": 8, "the rest": 10}}, "structure": {"cell": {"a": 6.158, "b": 10.659, "c": 6.173, "beta": 109.11}, "sites": [["Sc", "2a", 0, 0, 0], ["Al", "2a", 0, 0.3327, 0], ["Cl", "4c", 0.2193, 0.1758, 0.2354], ["Cl", "4c", 0.2323, 0.3389, 0.7695], ["Cl", "4c", 0.2396, 0.4837, 0.2331]], "relaxed_in": "r²SCAN+rVV10", "starting_structure": "a calculated one from the Open Quantum Materials Database"}, "ground_state": {"method": "r²SCAN+rVV10", "program": "our DFT code", "energy_above_hull_meV_per_atom": 12, "magnetic_order": "none"}, "notes_on_the_results": {"notes": ["Part of Sc 3d lies far down, among the s bands, which pull its lower mark down to −11.0 eV, and can pull its centre too, which comes out at −2.59 eV, so neither is given as a value.", "Part of Al 3p lies far down, among the s bands, which pull its lower mark down to −14.0 eV, and can pull its centre too, which comes out at −8.09 eV, so neither is given as a value."]}, "run_times": {"this_property": ["Our DFT code, r²SCAN+rVV10 single point with density of states (8 atoms, 5×5×5 k-mesh, 1,210-point k-mesh for the density of states): 44 s on 16 vCPUs (Intel Xeon)."]}}